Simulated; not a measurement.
{"formula": "BaMg2InGe", "space_group": "I4mm", "property": "Bader charges", "method": {"name": "r²SCAN, with Bader's analysis of the density", "program": "our DFT code", "known_error": "In our tests on over 100 crystals, our DFT code's and VASP's mean charges of an element differed by 0.01 e in the median, and by about 0.3 e at most, in perchlorates, where our DFT code's match a calculation with all the electrons."}, "notes": ["A Bader charge is not an oxidation state: in a salt it's usually smaller, and in an alloy it also counts how the atoms share the space.", "Our own script averages the atoms' charges, and gives any maximum of the density on a bond between two like atoms of a non-metal or metalloid to those atoms.", "Electrons between the atoms, as in an electride, count as an atom's unless the density has a maximum there."], "values": {"mean_charges_e": {"Ba": 1.22, "Mg": 1.39, "In": -1.82, "Ge": -2.18}, "mean_basin_volumes_Å3": {"Ba": 29.1, "Mg": 9.0, "In": 45.8, "Ge": 42.8}}, "structure": {"cell": {"a": 4.722, "c": 12.177}, "sites": [["Ba", "2a", 0, 0, 0], ["Mg", "4b", 0, 0.5, 0.2376], ["In", "2a", 0, 0, 0.3828], ["Ge", "2a", 0, 0, 0.6103]], "relaxed_in": "r²SCAN", "starting_structure": "a calculated one from the Open Quantum Materials Database"}, "ground_state": {"method": "r²SCAN", "program": "our DFT code", "energy_above_hull_meV_per_atom": 13, "magnetic_order": "none"}, "run_times": {"this_property": ["Our DFT code, r²SCAN single point with Bader charges (5 atoms, 800 k-points): 22 s on 4 vCPUs (AMD EPYC)."]}}